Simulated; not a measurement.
{"formula": "LaOsGeSi", "space_group": "P2_1/m", "property": "relaxed structure and formation energy", "method": {"name": "r²SCAN", "program": "dft", "known_error": "On alloys and other crystals with few anions or none in our tests, it missed measured formation enthalpies by 0.05 eV per atom and volumes by 1.5% on average. Its competing phases and elements may have used any of our builds. Put on one zero, their energies agreed within 0.13 meV per atom in nine of ten, but about one magnetic run in fifty ended in another state."}, "notes": ["A learned potential took the relaxation's first steps, and DFT finished it. No distortion of lower symmetry was looked for, except any that an order of spins or orbitals brings, so the crystal may be unstable against one.", "The values with spin–orbit coupling rest on a further run, with no atom moved. All the others leave it out.", "The hull is built from a list of measured and predicted phases of these elements, in the same method. Most of those were relaxed by a learned potential and then loosely by DFT, which in a few left the potential's cell as it was.", "In our tests the cohesive energies of 22 transition metals missed by 0.4 eV per atom on average, and a compound carries its elements' errors in proportion.", "The states at the Fermi level are averaged over about 0.1 eV.", "Our list of phases has no other structure of this formula, so none was compared."], "values": {"formation_energy_eV_per_atom": -0.799, "energy_above_hull_meV_per_atom": 0, "cohesive_energy_eV_per_atom": 5.95, "band_gap_eV": 0.0, "states_at_fermi_level_per_eV_per_atom": 0.37, "unenhanced_sommerfeld_coefficient_mJ_per_K2_per_mol_of_atoms": 0.87, "density_g_per_cm3": 8.98, "volume_Å3_per_atom": 19.87, "magnetic_order": "none", "formation_energy_with_spin_orbit_eV_per_atom": -0.79, "band_gap_with_spin_orbit_eV": 0.0, "states_at_fermi_level_with_spin_orbit_per_eV_per_atom": 0.38, "dimensions_of_bonding": 3, "is_polar": false, "nearest_neighbours_Å": {"Os–Si": 2.39, "Os–Ge": 2.46, "La–Si": 3.02}, "neighbours": {"La": "3 Si (1 at 3.02 and 2 at 3.23 Å), 6 Ge at 3.22 to 3.50 Å, 5 Os (2 at 3.30, 1 at 3.34 and 2 at 3.65 Å) and 2 La at 4.04 Å [1 more Si at 3.66 Å]", "Os": "4 Si (1 at 2.39, 2 at 2.42 and 1 at 2.45 Å), 1 Ge at 2.46 Å, 2 Os at 3.13 Å and 3 La (2 at 3.30 and 1 at 3.34 Å)", "Ge": "1 Os at 2.46 Å, 2 Ge at 2.68 Å and 6 La at 3.22 to 3.50 Å", "Si": "4 Os (1 at 2.39, 2 at 2.42 and 1 at 2.45 Å), 2 Si at 2.63 Å and 3 La (1 at 3.02 and 2 at 3.23 Å) [1 more La at 3.66 Å]"}, "shortest_distances_of_other_pairs_Å": {"Ge–Si": 3.89}, "lowest_mixture_of_other_formulas": [{"formula": "LaOs2Si2", "space_group": "I4/mmm", "share_of_atoms": 0.556, "formation_energy_eV_per_atom": -0.759, "structure_is_from": "the Materials Project"}, {"formula": "La3Ge5", "space_group": "Fdd2", "share_of_atoms": 0.333, "formation_energy_eV_per_atom": -0.855, "structure_is_from": "the Materials Project"}, {"formula": "LaOsGe3", "space_group": "I4mm", "share_of_atoms": 0.069, "formation_energy_eV_per_atom": -0.557, "structure_is_from": "the Materials Project"}, {"formula": "OsSi2", "space_group": "Cmce", "share_of_atoms": 0.042, "formation_energy_eV_per_atom": -0.479, "structure_is_from": "the Materials Project"}], "energy_above_that_mixture_meV_per_atom": -34}, "structure": {"cell": {"a": 4.515, "b": 4.256, "c": 8.471, "beta": 102.45}, "sites": [["La", "2e", 0.1048, 0.25, 0.207], ["Os", "2e", 0.379, 0.25, 0.6062], ["Ge", "2e", 0.4433, 0.25, 0.9021], ["Si", "2e", 0.8298, 0.25, 0.5014]], "relaxed_in": "r²SCAN", "before_relaxation": {"source": "a calculated one from the Open Quantum Materials Database", "space_group": "P2_1/m", "cell": {"a": 4.531, "b": 4.263, "c": 8.503, "beta": 102.64}, "sites": [["La", "2e", 0.0998, 0.25, 0.2076], ["Os", "2e", 0.3794, 0.25, 0.6062], ["Ge", "2e", 0.4533, 0.25, 0.9031], ["Si", "2e", 0.8297, 0.25, 0.5018]]}}, "notes_on_the_results": {"notes": ["The formation energy is relative to double hcp La, hcp Os, diamond Ge and diamond Si.", "The relaxed crystal is itself among the listed phases, one from OQMD.", "No lower state came from starting with parallel or opposed spins."]}, "run_times": {"relaxation_and_ground_state": ["The learned potential PET-MAD, first guess at the structure, which DFT may not use (8 atoms): 16 s on 4 vCPUs (AMD EPYC).", "r²SCAN single point, 8 runs (8 atoms): from 9 s (196 k-points, light settings) to 31 s (196 k-points, spin-polarised, light settings) on 4 vCPUs (Intel Xeon), summing to 2.4 min.", "r²SCAN single point, 5 runs: from 11 s (16 atoms, 98 k-points, spin-polarised, light settings) to 20 s (16 atoms, 112 k-points, spin-polarised, light settings) on 16 vCPUs (Intel Xeon), summing to 79 s.", "r²SCAN relaxation (8 atoms, 252 k-points, 7 steps): 14 s on 16 vCPUs (Intel Xeon).", "r²SCAN single point with band energies (8 atoms, 280 k-points, bands at 407 k-points): 11 s on 16 vCPUs (Intel Xeon).", "r²SCAN single point with density of states (8 atoms, 150 k-points, 1,200-point k-mesh for the density of states): 11 s on 16 vCPUs (Intel Xeon).", "r²SCAN+SOC single point with density of states (8 atoms, 150 k-points, 1,200-point k-mesh for the density of states): 59 s on 16 vCPUs (Intel Xeon).", "Together these used 57 vCPU-minutes."]}}